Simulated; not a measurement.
{"formula": "GeSe", "space_group": "Pnma", "property": "a dopant's or impurity's charge states, levels and formation energy", "of": {"defect": "interstitial Au"}, "series": ["Guests between the atoms in GeSe (Pnma)", "Au between the atoms in different crystals"], "results": {"r²SCAN+rVV10": {"method": {"name": "r²SCAN+rVV10 supercell at one k-point, searched from several starting structures in PBEsol, corrected for its size, and set against HSE06's band edges", "program": "VASP 6.6.1 for the supercells and the alignment of the band edges, and our DFT code for the host's permittivities, gap in HSE06 and competing phases, with our own scripts for the search, the relaxations and the size correction", "known_error": "As it's run here, against 10 measured levels of interstitials (all in Si or Ge), this method was 0.08 eV off on average, or 7% of the gap (18% at worst), where guessing mid-gap is 27% off. Any that it didn't find in the gap (2) count as at its edge. That passed our mark. As it's run here, against 33 measured levels of 4d and 5d metals on a site (21 in Si or Ge), this method was 0.18 eV off on average, or 14% of the gap (35% at worst), and mostly too high, where guessing mid-gap is 26% off. Any that it didn't find in the gap (5) count as at its edge. That passed our mark. The tests of the method as it's run here weren't blind: the calculation, and our rules for which values count, were refined after results on those cases had been seen, though nothing was fitted to them. Formation energies were checked only for 8 interstitial 3d metals in Si, and were 0.43 eV (16%) from measured ones on average, and mostly too low.", "formation_energies": "They are VASP's, and aren't shifted to our DFT code's, since no repeat in that code gave one. Only one of the host's elements is set by our DFT code's formation energy of the host. VASP's PAW files here are lighter, and on 247 binary compounds such files' formation energies differed from our DFT code's by 2% on average, but by up to 0.6 eV an ion in oxides."}, "values": {"stable_charges": null, "transition_levels": null, "formation_energy_with_fermi_level_at_valence_band_top_eV": null, "formation_energy_with_fermi_level_in_mid_gap_eV": null}}, "HSE06": {"method": {"name": "HSE06 supercell at one k-point, with the atoms relaxed from where r²SCAN+rVV10 left them after a search in PBEsol, and corrected for its size", "program": "Our DFT code, after the semilocal runs in VASP 6.6.1, with our own scripts for the search, the relaxations and the size correction", "known_error": "As it's run here, against 9 measured levels of interstitials (all in Si or Ge), this method was 0.13 eV off on average, or 12% of the gap (28% at worst), where guessing mid-gap is 26% off. Any that it didn't find in the gap (2) count as at its edge. That missed our pass mark, since it lacked over a fifth of the levels. It gave no value for 1 more. As it's run here, against 33 measured levels of 4d and 5d metals on a site (21 in Si or Ge), this method was 0.12 eV off on average, or 10% of the gap (32% at worst), and mostly too high, where guessing mid-gap is 26% off. Any that it didn't find in the gap (6) count as at its edge. That passed our mark. The tests of the method as it's run here weren't blind: the calculation, and our rules for which values count, were refined after results on those cases had been seen, though nothing was fitted to them."}, "values": {"stable_charges": null, "transition_levels": null}}, "DD-RSH-CAM": {"method": {"name": "DD-RSH-CAM supercell at one k-point, with the atoms relaxed from where r²SCAN+rVV10 left them after a search in PBEsol, and corrected for its size", "program": "Our DFT code, after the semilocal runs in VASP 6.6.1, with our own scripts for the search, the relaxations and the size correction", "known_error": "As it's run here, against 9 measured levels of interstitials (all in Si or Ge), this method was 0.23 eV off on average, or 20% of the gap (54% at worst), and mostly too high, where guessing mid-gap is 26% off. Any that it didn't find in the gap (2) count as at its edge. That missed our pass mark, since it lacked over a fifth of the levels. It gave no value for 1 more. As it's run here, against 31 measured levels of 4d and 5d metals on a site (21 in Si or Ge), this method was 0.17 eV off on average, or 13% of the gap (32% at worst), and mostly too high, where guessing mid-gap is 25% off. Any that it didn't find in the gap (6) count as at its edge. That passed our mark. It gave no value for 2 more. The tests of the method as it's run here weren't blind: the calculation, and our rules for which values count, were refined after results on those cases had been seen, though nothing was fitted to them."}, "values": {"stable_charges": null, "transition_levels": null}}}, "explaining_quantities": {"about": "These are for the first supercell, and the charges that came out stable, except those whose energy is only an estimate. Each functional relaxes from the last one's structure, and stops once it's predicted to gain under 8 meV more (16 in r²SCAN, after its first step), so distances may be a few hundredths of an Å off its own minimum, or still the last one's. One k-point can split bonds that should be equal, by as much as 6% for a soft centre in a narrow gap, and so a splitting of that size doesn't show a real distortion. A guest's move off its site may be false too. Orbitals are Kohn–Sham ones at the supercell's one k-point, which misses the band edges, and count from that functional's own valence-band top with no correction for the cell's charge, so they aren't transition levels. The nearest atoms needn't all be bonded.", "host_band_edges_on_r²SCAN+rVV10's_structure_with_the_mean_potentials_aligned": {"r²SCAN+rVV10": {"valence_band_top_eV": 0.0, "conduction_band_bottom_eV": 1.02}, "HSE06": {"valence_band_top_eV": -0.15}}, "r²SCAN+rVV10": {"moments_and_shares": "within VASP's atomic spheres", "by_charge": {"+1": {"is_settled": false, "nearest_atoms_Å": {"Ge": [2.57, 2.67]}, "largest_move_of_a_host_atom_Å": 0.64, "the_cell's_moment_μB": 0, "highest_filled_orbital": {"eV": -0.14, "percent_on_the_guest": 6}, "lowest_empty_orbital": {"eV": 1.2, "percent_on_the_guest": 10}}, "-1": {"is_settled": false, "nearest_atoms_Å": {"Se": [2.91], "Ge": [2.51, 2.58]}, "largest_move_of_a_host_atom_Å": 0.71, "the_cell's_moment_μB": 0, "highest_filled_orbital": {"percent_on_the_guest": 14}, "lowest_empty_orbital": {"eV": 1.35, "percent_on_the_guest": 2}}}}, "HSE06": {"moments_and_shares": "Hirshfeld's and Voronoi's, in our DFT code", "by_charge": {"+1": {"is_settled": false, "nearest_atoms_Å": {"Ge": [2.59, 2.71]}, "the_cell's_moment_μB": 0, "highest_filled_orbital": {"eV": -0.14, "percent_on_the_guest": 5}, "lowest_empty_orbital": {"eV": 1.6, "percent_on_the_guest": 6}}, "0": {"is_settled": false, "nearest_atoms_Å": {"Ge": [2.52, 2.59]}, "the_cell's_moment_μB": 1, "moment_on_the_guest_μB": 0.1, "highest_filled_orbital": {"eV": 1.03, "percent_on_the_guest": 11}, "lowest_empty_orbital": {"eV": 1.45, "percent_on_the_guest": 9}}, "-1": {"is_settled": false, "nearest_atoms_Å": {"Se": [2.87], "Ge": [2.52, 2.52, 2.62]}, "largest_move_of_a_host_atom_Å": 0.73, "the_cell's_moment_μB": 0, "highest_filled_orbital": {"eV": 0.73, "percent_on_the_guest": 11}, "lowest_empty_orbital": {"eV": 1.69, "percent_on_the_guest": 1}}}}, "DD-RSH-CAM": {"moments_and_shares": "Hirshfeld's and Voronoi's, in our DFT code", "by_charge": {"+1": {"is_settled": false, "nearest_atoms_Å": {"Ge": [2.6, 2.71], "Se": [2.44]}, "largest_move_of_a_host_atom_Å": 0.66, "the_cell's_moment_μB": 0, "highest_filled_orbital": {"eV": -0.13, "percent_on_the_guest": 3}, "lowest_empty_orbital": {"eV": 1.57, "percent_on_the_guest": 6}}, "0": {"is_settled": false, "nearest_atoms_Å": {"Ge": [2.54, 2.62], "Se": [2.5]}, "the_cell's_moment_μB": 1, "moment_on_the_guest_μB": 0.09, "highest_filled_orbital": {"eV": 0.99, "percent_on_the_guest": 10}, "lowest_empty_orbital": {"eV": 1.43, "percent_on_the_guest": 8}}, "-1": {"is_settled": false, "nearest_atoms_Å": {"Se": [2.89], "Ge": [2.53, 2.54, 2.64]}, "largest_move_of_a_host_atom_Å": 0.75, "the_cell's_moment_μB": 0, "highest_filled_orbital": {"eV": 0.72, "percent_on_the_guest": 10}, "lowest_empty_orbital": {"eV": 1.63, "percent_on_the_guest": 1}}}}}, "structure": {"host": {"relaxed_in": "r²SCAN+rVV10", "relaxed_by": "our DFT code", "cell": {"a": 10.967, "b": 3.797, "c": 4.549}, "sites": [["Ge", "4c", 0.1245, 0.25, 0.1161], ["Se", "4c", 0.3517, 0.25, 0.9891]], "starting_structure": "a measured one from the Crystallography Open Database"}, "defect_in_r²SCAN+rVV10": {"supercell_vectors_Å": [[0.0, -3.797, -9.098], [0.0, -11.391, 0.0], [-10.967, 0.0, -4.549]], "the_16_nearest_atoms_from_the_guest_by_charge_Å": {"+1, not settled": [["Ge", 2.36, 0.19, -0.29], ["Se", -1.72, 0.17, 1.69], ["Ge", -0.99, -1.75, -1.61], ["Ge", -0.88, 2.01, -1.53], ["Se", 2.48, -1.74, 1.26], ["Se", 2.47, 2.13, 1.24], ["Se", -1.29, 0.15, -3.25], ["Ge", -0.99, -1.79, 3.17], ["Ge", -0.96, 2.12, 3.19], ["Se", -3.42, -1.83, -0.96], ["Se", -1.16, -3.63, 1.39], ["Se", -3.36, 2.05, -0.96], ["Ge", 1.9, -3.6, -0.45], ["Ge", -4.13, 0.1, 0.56], ["Se", -1.16, 3.92, 1.41], ["Se", 2.12, -1.72, -3.39]], "-1, not settled": [["Se", -1.65, 0.3, 1.84], ["Ge", 2.26, 0.75, -0.73], ["Ge", -0.97, -1.62, -1.66], ["Ge", -0.78, 1.97, -1.48], ["Se", 2.37, -1.3, 1.06], ["Se", -1.3, 0.28, -3.28], ["Se", 2.3, 2.42, 1.23], ["Ge", 1.89, -3.24, -0.48], ["Se", -1.12, -3.45, 1.38], ["Se", -3.43, -1.58, -0.94], ["Ge", -1.03, -1.69, 3.41], ["Se", -3.27, 2.17, -0.93], ["Ge", -0.92, 2.26, 3.22], ["Ge", -3.98, 0.32, 0.67], ["Se", 2.16, -1.41, -3.36], ["Se", -1.08, 4.07, 1.37]]}}}, "notes": {"on all the methods": ["Charges from +3 to −1 were calculated, in a supercell of 48 atoms whose images lie 9.9 Å apart. There, at one mean-value k-point, away from Γ, VASP relaxed 20 defect structures with PBEsol, and then, with r²SCAN+rVV10, the best at each charge that the defect held. A relaxation stops, often at its first step in the second functional, once it is predicted to gain under 4 meV more in the first or 8 meV in the second (16 after its first step), and that gain is counted. One that runs out of steps may have up to 50 meV left. The size correction (after Kumagai and Oba) uses a static permittivity of 17 to 22 by axis.", "Only its likeliest places were calculated, so a lower one may have been missed.", "A guest that takes a host atom's site, and leaves that atom between the others, can count as this defect too, but the search often misses such forms. The values aren't compared with those of the two as separate defects, which may cost less.", "Only the nearest neighbours are listed, so longer bonds may be left out.", "Every value leaves out spin–orbit coupling, which in r²SCAN+rVV10 narrows the host's gap by 0.02 eV (2%). It is strong in the 5d shell of Au, so any level or spin that involves that shell is less sure.", "The host was relaxed with its symmetry kept. On a coarser k-mesh that both codes took, VASP's gap with the supercell's PAW files differs from our DFT code's in HSE06 by −0.004 eV (−0.3%), and in DD-RSH-CAM by +0.037 eV (+2.8%).", "DD-RSH-CAM's share of exact exchange comes from the electronic permittivity in r²SCAN, and wasn't made self-consistent. Fitted to the screening in the random-phase approximation on r²SCAN's bands, its inverse range is 1.23 Å⁻¹.", "The search can miss a lower structure. In the quickest 59 settled defects of a random sample, twelve further random starting structures at each charge that they held lowered the least energy at some Fermi level by over 0.1 eV in 8, in r²SCAN's first supercell, and by up to 1.3 eV (26% of that gap). This record's search had no such random structures.", "These energies are the first supercell's alone, at one k-point. ", "To scale any error here, 0.1 eV is 7.4% of this crystal's gap in HSE06. The tests and other runs of ours that the methods' notes cite mostly used earlier builds of the programs."], "on r²SCAN+rVV10": ["The band edges are HSE06's, by our DFT code, 1.4 eV apart, with the top placed by VASP. Aligned by the mean electrostatic potential, HSE06's valence-band top lies 0.15 eV below r²SCAN+rVV10's, and its conduction-band bottom 0.19 eV above r²SCAN+rVV10's, whose gap is 1.02 eV with the supercell's settings. Unless it is said below, a deep level stays put while those edges move, so its depth changes by that edge's shift.", "The defect's levels aren't settled, since at a charge of −1 a rearrangement reached the far half of the cell. Started from the same rearrangement, the perfect supercell gains nothing that matters in PBEsol, so the rearrangement is the defect's own, and reaches too far for this cell.", "The study goes on without counting those runs of the defect, so none of the numbers below is settled. As the Fermi level rises through the gap, the defect's charge goes from +1 to −1. (+1/−1) lies 1.07 eV above the valence-band top and 0.28 eV below the conduction-band bottom. It takes more than one electron at once, but there the charge 0 lies 0.01 eV higher, so near that a negative U isn't shown.", "Formation energy, not settled: 1.33 eV with the Fermi level in mid-gap (0.65 eV at the valence-band top and 1.44 eV at the conduction-band bottom), under the conditions of growth that favour the defect most, with a chemical potential, counted from the element at 0 K, of 0.00 eV for Au, in equilibrium with elemental Au.", "At a charge of −1 the defect can capture a hole from the valence-band top, which frees 1.07 eV. Its luminescence isn't settled, since its levels aren't, so these numbers are only for information. The atoms then move, by 4.9 amu^½ Å in mass-weighted distance, and give 0.26 eV to phonons, so the emission peaks at 0.81 eV. Of that relaxation, 0.04 eV is the correction for the cell's size, mostly for the ions' polarisation beyond it. The motion and its forces are only those within the cell. By the forces that set off that motion, the phonons' mean energy is 15 meV, and so the Huang–Rhys factor is 17. That makes the band 0.15 eV wide at half its height in the cold, and 0.28 eV at 300 K. The two states' parabolas cross 0.63 eV up, which is the classical barrier to capture without light. Any error in HSE06's gap passes into these energies. This capture is at the level (0/−1), 1.07 eV above the valence-band top and 0.29 eV below the conduction-band bottom. That isn't among the levels above, since the state at a charge of 0 misses being stable by 0.01 eV where it comes nearest.", "At a charge of +3 and −1 at least one starting structure didn't settle, or moved atoms too far out for this cell, and is left out. Where Au has a partly filled d or f shell, its levels are less sure, since r²SCAN misplaces such a shell.", "These further numbers aren't settled. Another state at a charge of −1 isn't counted, since a rearrangement reached the far half of the cell. If it is counted, then by r²SCAN+rVV10's own states, at +3, +2, +1, 0 and −1, (+1/−1) lies 0.48 eV below the conduction-band bottom.", "The chemical potentials rest on energies at 0 K in r²SCAN+rVV10, by our DFT code, of the elements, the host and any competing phases, each relaxed within its symmetry and searched for lower magnetic states in small cells. Those phases were picked from lists of known and predicted crystals by earlier calculations and learned potentials' estimates, so one may have been missed. Unmeasured cells that seem to be only the host with a little of the guest weren't counted."], "on HSE06": ["The defect's levels aren't settled, since at a charge of −1 a rearrangement reached the far half of the cell. Started from the same rearrangement, the perfect supercell gains nothing that matters in PBEsol, so the rearrangement is the defect's own, and reaches too far for this cell. The study goes on without counting those runs of the defect, so none of the numbers below is settled.", "Our DFT code then relaxed the perfect cell and six of the defect's structures in HSE06, on the same lattice but without dispersion forces. The perfect cell's atoms moved by up to 0.01 Å, which gained 0.01 eV, and the defect's structures were given the same moves beforehand. The valence-band top and the gap of 1.37 eV are HSE06's by our DFT code for the crystal's own cell, whose atoms were relaxed likewise, but on a k-mesh and with its symmetry kept. That widened the gap by 0.01 eV.", "At each structure's end our DFT code searched for a lower electronic state, with the net spin free. The atoms were held in that search, so it can miss a state that is lower only once they have moved. For the states that count it found none more than 0.03 eV lower.", "Counting from the valence-band top, the study from r²SCAN+rVV10's energies, in HSE06's gap of 1.36 eV on r²SCAN's structure, has (+1/−1) at 1.07 eV.", "The defect's own relaxation in HSE06 gained 0.04 eV at +3, 0.03 eV at +2, 0.02 eV at +1, 0.03 eV at 0 and 0.04 eV at −1.", "At a charge of 0 the defect can capture a hole from the valence-band top, which frees 1.18 eV. Its luminescence isn't settled, since too much of its relaxation depends on how the final state lies in the supercell. The atoms then move, by 7.5 amu^½ Å in mass-weighted distance. Any error in HSE06's gap passes into these energies. The two charges' structures weren't found in matching places and orientations, and copies that are alike in the crystal can differ in energy in this supercell at its one k-point. So the final state was relaxed again from its copy nearest the initial structure, and ended 0.07 eV lower.", "At a charge of +3 and −1 at least one starting structure didn't settle, or moved atoms too far out for this cell, and is left out. Where Au has a partly filled d or f shell, its levels are less sure, since its starting structures and spins come from semilocal functionals, and a hybrid too can misplace such a shell.", "These further numbers aren't settled. Another state at a charge of −1 isn't counted, since a rearrangement reached the far half of the cell before the hybrid's own relaxation. If it is counted, then by HSE06's own states, at +3, +2, +1, 0 and −1, (+1/−1) lies 0.42 eV below the conduction-band bottom."], "on DD-RSH-CAM": ["The defect's levels aren't settled, since at a charge of −1 a rearrangement reached the far half of the cell. Started from the same rearrangement, the perfect supercell gains nothing that matters in PBEsol, so the rearrangement is the defect's own, and reaches too far for this cell. The study goes on without counting those runs of the defect, so none of the numbers below is settled.", "Our DFT code then relaxed the perfect cell and six of the defect's structures in DD-RSH-CAM, on the same lattice but without dispersion forces. The perfect cell's atoms moved by up to 0.01 Å, which gained 0.01 eV, and the defect's structures were given the same moves beforehand. The valence-band top and the gap of 1.31 eV are DD-RSH-CAM's by our DFT code for the crystal's own cell, whose atoms were relaxed likewise, but on a k-mesh and with its symmetry kept. That hardly changed the gap. DD-RSH-CAM's share of exact exchange falls from 100% at short range to 8% at long range, which is the inverse of the crystal's electronic permittivity, and is half way between at 0.4 Å.", "At each structure's end our DFT code searched for a lower electronic state, with the net spin free. The atoms were held in that search, so it can miss a state that is lower only once they have moved. For the states that count it found none more than 0.03 eV lower.", "Counting from the valence-band top, the study from r²SCAN+rVV10's energies, in HSE06's gap of 1.4 eV, has (+1/−1) at 1.07 eV. That puts (+1/−1) 0.28 eV below HSE06's conduction-band bottom.", "The defect's own relaxation in DD-RSH-CAM gained 0.04 eV at +3, 0.04 eV at +2, 0.03 eV at +1, 0.03 eV at 0 and 0.04 eV at −1.", "At a charge of 0 the defect can capture a hole from the valence-band top, which frees 1.14 eV. Its luminescence isn't settled, since too much of its relaxation depends on how the final state lies in the supercell. The atoms then move, by 7.5 amu^½ Å in mass-weighted distance. Any error in DD-RSH-CAM's gap passes into these energies. The two charges' structures weren't found in matching places and orientations, and copies that are alike in the crystal can differ in energy in this supercell at its one k-point. So the final state was relaxed again from its copy nearest the initial structure, and ended 0.08 eV lower.", "At a charge of +3 and −1 at least one starting structure didn't settle, or moved atoms too far out for this cell, and is left out. Where Au has a partly filled d or f shell, its levels are less sure, since its starting structures and spins come from semilocal functionals, and a hybrid too can misplace such a shell.", "These further numbers aren't settled. Another state at a charge of −1 isn't counted, since a rearrangement reached the far half of the cell before the hybrid's own relaxation. If it is counted, then by DD-RSH-CAM's own states, at +3, +2, +1, 0 and −1, (+1/−1) lies 0.38 eV below the conduction-band bottom."]}, "run_times": ["HSE06 single point, with a search for lower states, in our DFT code, 2 runs (48 to 49 atoms): 153 to 222 s each on 8 vCPUs (AMD EPYC, Intel Xeon).", "HSE06 relaxation, with a search for lower states, in our DFT code, 8 runs (48 to 49 atoms): 249 to 2,538 s each on 8 vCPUs (AMD EPYC, Intel Xeon).", "HSE06 band edges of the host in our DFT code, 2 runs (8 atoms): 10 to 13 s each on 16 vCPUs (AMD EPYC).", "HSE06 relaxation of the host's own cell in our DFT code (8 atoms): 38 s on 8 vCPUs (Intel Xeon).", "DD-RSH-CAM single point, with a search for lower states, in our DFT code, 2 runs (48 to 49 atoms): 207 to 337 s each on 8 vCPUs (AMD EPYC, Intel Xeon).", "DD-RSH-CAM relaxation, with a search for lower states, in our DFT code, 8 runs (48 to 49 atoms): 141 to 1,369 s each on 8 vCPUs (AMD EPYC, Intel Xeon).", "DD-RSH-CAM band edges of the host in our DFT code, 2 runs (8 atoms): 14 to 18 s each on 16 vCPUs (AMD EPYC).", "DD-RSH-CAM relaxation of the host's own cell in our DFT code (8 atoms): 96 s on 8 vCPUs (Intel Xeon)."]}